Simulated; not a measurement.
{"formula": "Ba2GaSe4", "space_group": "P2_1/c", "property": "a calculation that gave no result", "of": "a U for most anions' p and metals' d shells, and the gap", "method": {"name": "ACBN0, starting from the crystal as relaxed in r²SCAN+rVV10", "program": "The DFT code for the ground state", "in_general": "ACBN0 gives most anions' p shells and most metals' filled or filling d shells a U, from their Hartree–Fock energy, self-consistently in PBEsol without spin–orbit coupling. Its orbitals aren't orthogonalised, which can change gaps by 1 eV. A magnet starts from its ground state's order, and its orbitals' states aren't searched. On 67 crystals, four magnetic, our tests missed measured gaps by 0.5 eV on average, and by up to 2.4. Our own scripts read the gaps from them."}, "notes": ["Its times may leave out other runs that it had begun."], "structure": {"cell": {"a": 13.229, "b": 6.438, "c": 20.62, "beta": 104.36}, "sites": [["Ba", "4e", 0.0264, 0.2316, 0.1873], ["Ba", "4e", 0.1188, 0.2373, 0.4621], ["Ba", "4e", 0.3534, 0.7437, 0.451], ["Ba", "4e", 0.3929, 0.2353, 0.2839], ["Ga", "4e", 0.1964, 0.6826, 0.6], ["Ga", "4e", 0.3858, 0.1767, 0.5982], ["Se", "4e", 0.0809, 0.7264, 0.1653], ["Se", "4e", 0.1092, 0.7355, 0.4823], ["Se", "4e", 0.1868, 0.049, 0.3255], ["Se", "4e", 0.1879, 0.0795, 0.8248], ["Se", "4e", 0.2289, 0.1893, 0.1261], ["Se", "4e", 0.3727, 0.6953, 0.1161], ["Se", "4e", 0.3844, 0.2461, 0.4852], ["Se", "4e", 0.4571, 0.7354, 0.3214]], "relaxed_in": "r²SCAN+rVV10", "starting_structure": "a calculated one from the Materials Project"}, "notes_on_the_results": {"notes": ["For this cell Octopus would need more memory than a run is given here."]}}